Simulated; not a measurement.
{"material": "amorphous Al₀.₆Y₀.₄O₁.₅ on GaAs", "family": "amorphous insulators on silicon, germanium and other cubic channels", "design": {"channel": "GaAs", "host": "Al", "guest": "Y", "share": 0.4, "nitrogen": 0}, "what": "band alignment of amorphous Al₀.₆Y₀.₄O₁.₅ and GaAs(001), as the mean of 10 stacks", "method": "A stack is periodic, with two abrupt interfaces on GaAs(001), and has no native oxide, interlayer, hydrogen or fixed charge. Both of the channel's faces end in Ga. The insulator has just enough extra anions to take the electrons of the faces' cut bonds. The insulator was melted and quenched between the faces by the learned potential PET-MAD, with every mass set to 25 u, under restraints that keep the channel whole, its back bonds free of anions, the anions apart and the film unpolarised. Then r²SCAN relaxed it for up to about eight steps at one k-point, with the channel's inner planes held, and lined up the two sides by the potentials at their atoms. The insulator's edges are medians over 6 cells of the glass alone, which PET-MAD quenched and r²SCAN relaxed. They are from PBE0 with 1/ε∞ of exact exchange, in one snapshot of PET-MAD's zero-point and 300 K vibrations. The channel's edges are HSE06's at r²SCAN's lattice, with the valence edge raised as spin–orbit coupling raises r²SCAN's. The code is our DFT code, but for the channel's lattice and spin–orbit shift and the glass's ε∞, which are VASP's. The optical permittivity is from r²SCAN in VASP.", "check_against_measurements": {"summary": "This method failed its check, against internal photoemission from one group on 12 channels and photoemission from seven groups on silicon. Between channels, a change in the insulator's conduction edge over the channel's valence edge was 0.68 eV off (root mean square), where 0.5 was allowed and predicting no change gives 0.70. A change of insulator was 0.69 eV off for electrons, against 0.64, and 0.87 for holes, against 0.92. Without silica, both were about twice as far off as predicting no change. Against internal photoemission, the conduction edges of insulators other than silica lay 0.5 eV too low on silicon, on average, and 0.5 eV too high on germanium. Barriers for holes were 0.7 eV too high on average, and Al₂O₃'s and HfO₂'s on silicon 0.9 to 2.3 eV too high. Nine of the alloy channels weren't compared, SiGe among them. The channel's gap, which the barrier for electrons subtracts, is unchecked, as are the density, the permittivity and the bonds.", "properties": {}}, "caveats": ["The potential feels no long-range field, and it sets where the ions near the interface end up, and so the interface's dipole. Melting eight pairs again in r²SCAN moved their mean barriers by up to 0.7 eV, and the standard errors leave that out.", "A stack has a gap if r²SCAN gives it over 0.3 eV at its one k-point. The others are averaged in, and the mean is unsound if they are the majority.", "By our own rule, a cell is partly crystallised if its cations' strongest Bragg peak is over half a perfect crystal's. Glassy ones have 0.15 to 0.4 of it, and some lie between.", "The hybrid's gaps of these glasses can miss those of real films by about 2 eV either way. Silica's is 9.9 eV against a measured 8.9 (Afanas'ev and Stesmans, 2000)."], "against_photoemission": "This very pair wasn't compared. In the check's Al₂O₃ on GaAs, the insulator's conduction edge over the channel's valence edge is 0.12 eV below one group's measured value, and the barrier for holes is 1.19 eV above what follows from that group's gap of the insulator. This design may miss by another amount.", "percent_of_stacks_with_a_gap": 100.0, "channel_gap_ev": 1.231, "values": {"electron_barrier_ev": 2.099, "hole_barrier_ev": 3.305, "insulator_gap_ev": 6.635, "density_g_cm3": 3.874, "optical_permittivity": 3.138}, "standard_errors_of_sampling": {"electron_barrier_ev": 0.078, "hole_barrier_ev": 0.085, "insulator_gap_ev": 0.062, "density_g_cm3": 0.036, "optical_permittivity": 0.019}, "standard_deviation_between_stacks_ev": 0.222, "with_the_glass_edges_from": {"r2scan": {"electron_barrier_ev": 1.43, "hole_barrier_ev": 1.815}, "hse06": {"electron_barrier_ev": 1.661, "hole_barrier_ev": 2.604}, "dielectric_dependent_pbe0_at_rest": {"electron_barrier_ev": 2.206, "hole_barrier_ev": 3.465}}, "partly_crystallised_but_counted_with_the_rest": {"stacks": "0 of 10", "cells_of_the_glass": "0 of 6"}, "definitions": "The barrier for holes is the channel's valence edge less the insulator's, and that for electrons is the insulator's conduction edge less the channel's. By our own rule, the glass's valence edge passes over one filled level for every 20 anions, which in oxides usually puts it 0.2 to 0.7 eV under the highest, and with nitrogen can put it further. Its conduction edge passes over up to as many empty levels that are spread over fewer than ten atoms.", "run_times": ["r²SCAN and HSE06 on the channel's crystal in our DFT code (8 atoms): 46 s on 16 vCPUs (Intel Xeon).", "melt, quench and vibrations of the glass with PET-MAD, 6 runs (110 atoms): 780 to 2,327 s each on 4 vCPUs (AMD EPYC, Intel Xeon).", "r²SCAN relaxation of the glass in our DFT code, 6 runs (110 atoms): 88 to 298 s each on 16 vCPUs (AMD EPYC, Intel Xeon).", "levels of the glass in our DFT code, once with HSE06 and twice with dielectric-dependent PBE0, 6 runs (110 atoms): 151 to 569 s each on 16 vCPUs (AMD EPYC).", "melt and quench of the insulator on the channel with PET-MAD, 10 runs (245 atoms): 569 to 1,278 s each on 16 vCPUs (AMD EPYC, Intel Xeon).", "r²SCAN relaxation of the stack in our DFT code, 10 runs (245 atoms): 190 to 806 s each on 16 vCPUs (AMD EPYC, Intel Xeon)."]}